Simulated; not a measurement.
{"formula": "Te", "space_group": "P3_121", "property": "quasiparticle band gap", "method": {"name": "G₀W₀ from r²SCAN, without phonons or spin–orbit coupling", "program": "dft", "known_error": "In our tests on 16 semiconductors with heavy atoms, none an oxide, G₀W₀ from r²SCAN missed the measured band gap by 0.2 eV on average without spin–orbit coupling, and by 0.13 with it."}, "notes": ["Spin–orbit coupling on Te can narrow the gap by tenths of an eV or more where its p or d states form a band edge, above all a degenerate one.", "The DFT code gives the quasiparticle levels, and our own scripts extrapolate them in plane waves and k-points and interpolate them onto a denser mesh of k-points.", "Coordinates of k are in the reciprocal axes of the conventional cell.", "The remaining notes are on the crystal's structure and ground state.", "The ground state's two gaps alone don't show whether spin–orbit coupling has inverted the bands."], "caution": "Some of these results are doubtful; see the notes after them.", "values": {"band_gap_eV": 0.51, "gap_type": "indirect, but nearly direct", "valence_top_at": "near k = (0.33, 0.33, 0.47)", "conduction_bottom_at": "H", "least_direct_gap_eV": 0.54, "least_direct_gap_at": "H", "numerical_error_eV": 0.06, "quasiparticle_weight_at_valence_top": 0.74, "quasiparticle_weight_at_conduction_bottom": 0.74, "gap_between_the_same_states_in_r²SCAN_eV": 0.32, "gap_between_the_same_states_with_bare_exchange_eV": 4.1, "band_gap_with_spin_orbit_eV": null}, "measured": ["The measured band gap is 0.335 eV, at 10 K, by optical absorption, on a single crystal, taken here to be of the form with space group P3_121 (Rigaux and Drilhon, Journal of the Physical Society of Japan, 1966).", "A measured gap includes the effects of vibrations and of spin–orbit coupling, which usually narrow it, and an optical one is lower again by the exciton's binding. Where the gap is indirect, a value that isn't said to be direct or indirect may be the lowest direct gap.", "Measured: band gap 0.33 eV (298 K).", "Measured: band gap 0.34 eV (direct).", "Measured: band gap 0.33 eV (hexagonal).", "Measured: band gap 0.34 eV (300 K).", "Measured: band gap 0.32 eV (298 K).", "Measured: band gap 0.34 eV (crystalline Te)."], "structure": {"cell": {"a": 4.466, "c": 5.949}, "sites": [["Te", "3a", 0.2649, 0, "1/3"]], "relaxed_in": "r²SCAN+rVV10", "starting_structure": "a measured one from the Crystallography Open Database"}, "ground_state": {"method": "r²SCAN+rVV10", "program": "dft", "energy_above_hull_meV_per_atom": 0, "band_gap_eV": 0.31, "band_gap_with_spin_orbit_eV": 0.13, "magnetic_order": "none"}, "notes_on_the_results": {"notes": ["G₀W₀ starts from r²SCAN without rVV10, whose gap on this structure is 0.32 eV.", "At their nearest, the two edges' k-points lie 0.03 Å⁻¹ apart.", "On 144 k-points, with the screening and the empty bands cut off at 100 eV, G₀W₀'s gap is an unconverged 0.50 eV. Extrapolating the mesh, from 72 and 144 points, changes that by −0.02 eV. Extrapolating the basis, by runs with harder PAW files and cutoffs of up to 400 eV on a coarser mesh, and by a remainder that is fitted to higher cutoffs in small cells, changes it by +0.03 eV. The numerical error is about ±0.06 eV, mostly from the basis.", "The gap with spin–orbit coupling isn't given as a value. The coupling leaves r²SCAN with a least direct gap of 0.14 eV, too narrow to rule out an inversion of the bands. Adding its shifts all the same would leave 0.33 eV, which may be far out. If the bands are inverted, the shifts go to the wrong states, and that figure is too wide by about twice r²SCAN's inverted gap.", "The remaining notes are on the crystal's structure and ground state.", "Learned potentials relaxed some other structures of this formula and put them higher, and DFT didn't calculate them, so one may still be lower."]}, "run_times": {"this_property": ["G₀W₀@r²SCAN quasiparticle energies with their ground state, 6 runs (3 atoms): from 13 s (6 k-points, 257 bands, 100 eV screening cutoff) to 49 min (6 k-points, 1,891 bands, 400 eV screening cutoff) on 4 vCPUs, summing to 68 min.", "r²SCAN+rVV10 single point with band energies, 2 runs (3 atoms, 288 k-points): 9 s (bands at 4 k-points) and 14 s (bands at 24 k-points) on 4 vCPUs (AMD EPYC).", "r²SCAN single point, 2 runs (3 atoms): 3 s (100 k-points) and 6 s (525 k-points) on 4 vCPUs.", "r²SCAN single point with band energies, 5 runs (3 atoms, 288 k-points): from 4 s (bands at 10 k-points) to 26 s (bands at 132 k-points) on 4 vCPUs, summing to 53 s.", "r²SCAN+SOC single point with band energies (3 atoms, 144 k-points, with a search for the band edges): 1.8 min on 4 vCPUs (Intel Xeon).", "Together these used 4.7 vCPU-hours."]}}